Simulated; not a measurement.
{"step": "RuCl* → Ru* + Cl*", "covered_by": "Si*, 14 in the cell, or 14.4 a nm²", "face": "CsCl-type RuSi(110)", "about": "Part of a network of reactions for the thermal atomic layer deposition of RuSi on itself. The slab was cut from the crystal at rev-vdW-DF2's lattice (a = 2.931 Å), and is 6.3 Å thick, with its lowest 50% of atoms held and Ru and Si outermost. In rev-vdW-DF2 it had the lowest surface energy of 8 endings of 5 low-index faces that aren't polar, each in its smallest cell, at chemical potentials midway between those of the film's equilibria with its two neighbouring solids. In rev-vdW-DF2's tests of this slab with Cl, CO and an adatom, a finer k-mesh than the energies' moved an energy of adsorption by up to 0.03 eV (1.5%), a wider cell (where the site was the same) by 0.02 eV (1.1%), and more held layers by 0.04 eV (2.2%), where the percentages are of those energies' mean size. The film is taken to be this form of the crystal, though it may grow in another, or be amorphous.", "method": "Plane-wave PAW DFT in our DFT code. rev-vdW-DF2 made the structures and vibrations, from starts that learned potentials proposed, and r²SCAN+rVV10, optB88-vdW and RPBE are single points on those structures. optB88-vdW is close kin to rev-vdW-DF2, so their agreement shows little. RPBE has no dispersion, so it binds large fragments too weakly, to the slab and to each other. A star marks what is adsorbed. Energies are electronic, with no zero-point energy unless they say so. PET-MAD ran with D3 dispersion. The slab is Ru32Si32, with its lowest 32 atoms held, in a cell of 0.97 nm² by 25 Å, with a dipole correction. Its k-mesh is 2×2 shifted for structures and 3×3 for energies, which are extrapolated from a Gaussian smearing of 0.2 eV. Each energy had a search for lower electronic states. rev-vdW-DF2's also tested for a magnet, and the other methods have spin only where it found one. In a bond or a structure the slab's atoms are marked (s) and the layer's (l), and z is from the slab's highest atom under the layer alone. Atoms count as bonded within 1.22 times the sum of their covalent radii plus 0.1 Å, and hollows of different stacking aren't told apart. Wavenumbers are with the slab held still, so by the reduced mass the stretch of a bond to one of its atoms is too low, by up to about half where that atom is much the lighter. The layer is held still too, so the stretch of a heavy atom's bond to one of its light atoms can be several times too low. The layer serves as the surface. Its atoms stay near their places in the lowest arrangement found in which all touch the slab, and none of the slab's moves by over about 1.8 Å. Each energy is taken against that layer alone. Whatever the equation names is added to the whole layer. Whether such a layer would form, or last at a process's temperature, isn't tested here. Each reactant and product is at its lowest found, in a cell of its own with the whole layer.", "the_layer_alone_in_rev-vdW-DF2": {"copies_by_their_bonds": {"Si to 1 Ru and 1 Si": 10, "Si to 2 Ru and 1 Si": 4}, "contacts_of_bonding_length_between_copies": {"Si–Si": 22}}, "search": "The learned potential PET-MAD began 18 scans and 40 guesses with the bonds half made, and refined the lowest. DFT tried 1 of its lowest paths, and a lower one may exist. Moves between sites are taken to be faster than the step.", "known_errors": ["Against 15 barriers of small molecules on Ru, Rh, Ir and NiAl, derived from measurements (three are those of functionals that match molecular beams, one of them RPBE), the mean absolute error was 0.41 eV (46% of the mean size) in rev-vdW-DF2, 0.50 (55%) in r²SCAN+rVV10, 0.35 (39%) in optB88-vdW and 0.16 (18%) in RPBE. On average rev-vdW-DF2 put the 7 from the gas 0.56 eV (77%) too low, the 5 splittings on the surface 0.29 eV (31%) too low and the 3 recombinations 0.28 eV (22%) too high. In rev-vdW-DF2, 29 differences between them of over 0.2 eV (0.87 on average) were 58% off, and 86% had the right sign. So rev-vdW-DF2 missed our pass mark (0.2 eV and 25%, with differences under 50% off and 85% right in sign). RPBE met it. Trends between faces are barely tested. No measured case had a halogen, a precursor or a large ligand, or was on Mo or a silicide.", "In all 26 whole reactions that were checked against tabulated enthalpies (of metal halides, carbonyls and RuO₄), all four methods put the way from the gaseous precursor to the film too far uphill, by a mean 1.6 to 1.9 eV a molecule (47% to 57% of the mean size). Their spread doesn't show this error, and how it's shared among the steps is unknown.", "That check is of clean faces. Among spectators only two values were checked, water's binding among O on Ru and CO's barrier to burning among O on Rh (with 0.44 of a layer, against the measured 0.5), and the mean absolute error was 0.18 eV (20% of the mean size) in rev-vdW-DF2, 0.33 (37%) in r²SCAN+rVV10, 0.18 (21%) in optB88-vdW and 0.27 (30%) in RPBE. These are too few for a pass.", "A lower arrangement may exist. A fragment that is no step's reactant has seldom had such a start.", "Of 161 random states and tops on covered faces, a search twice as long from another seed found one lower by over 0.1 eV for 29 (18%), by 1.12 eV at most, and only a higher one for 25. It found one for 1 of the 2 that had none.", "In 14 random cases with no spin in the narrower cells, VASP's r²SCAN+rVV10 gave the saddles' heights over their two ends within 0.008 eV of this program's on average (1.0% of their mean size), and 0.04 eV at worst."], "outcome": "The top is a saddle that was converged on DFT's forces, with a negative curvature along its mode. DFT relaxations from its two sides gave the structures before and after it. Those could stop at 0.05 eV/Å, so either may be a shelf and no true minimum.", "top_above_the_reactants_eV": {"covered": {"rev-vdW-DF2": 0.05, "r²SCAN+rVV10": 0.09, "optB88-vdW": 0.03, "RPBE": 0.01, "range": "0.08 eV, of values near zero (0.06 eV without RPBE)"}, "clean": {"rev-vdW-DF2": 0.86, "r²SCAN+rVV10": 0.73, "optB88-vdW": 0.86, "RPBE": 0.96}}, "top_above_the_products_eV": {"covered": {"rev-vdW-DF2": 0.35, "r²SCAN+rVV10": 0.3, "optB88-vdW": 0.36, "RPBE": 0.41, "range": "0.11 eV, 31% of their mean size (0.06 eV without RPBE)"}, "clean": {"rev-vdW-DF2": 0.05, "r²SCAN+rVV10": 0.04, "optB88-vdW": 0.02, "RPBE": 0.01}}, "reaction_energy_eV": {"covered": {"rev-vdW-DF2": -0.29, "r²SCAN+rVV10": -0.21, "optB88-vdW": -0.32, "RPBE": -0.41, "range": "0.20 eV, 65% of their mean size (0.11 eV without RPBE)", "signs": "agree"}, "clean": {"rev-vdW-DF2": 0.81, "r²SCAN+rVV10": 0.69, "optB88-vdW": 0.83, "RPBE": 0.95}}, "rise_of_the_top_from_the_clean_face_eV": {"rev-vdW-DF2": -2.43, "r²SCAN+rVV10": -2.37, "optB88-vdW": -2.34, "RPBE": -2.39, "range": "0.09 eV, 4% of their mean size (0.09 eV without RPBE)", "signs": "agree"}, "rates": {"about": "By transition-state theory, at kT/h over the highest in free energy of the top and the two sides, with no tunnelling, diffusion or count of equivalent paths. Where two fragments meet, a constant is per site, and is to be multiplied by both coverages. The adsorbate's atoms vibrate harmonically on a rigid slab, with imaginary modes and those under 50 cm⁻¹ raised to that, which understates the entropy of what is loosely bound. They leave out the layer's own vibrations and the entropy of its arrangements.", "°C": [200, 300, 400], "forward": {"rev-vdW-DF2_zero_point_change_to_the_top_eV": -0.01, "rev-vdW-DF2_prefactor_over_the_top_at_300_°C_per_s": "2.9e+12", "log10_rate_constant_per_s": {"rev-vdW-DF2": [11.9, 12.0, 12.1], "r²SCAN+rVV10": [11.5, 11.7, 11.8], "optB88-vdW": [12.1, 12.2, 12.2], "RPBE": [12.4, 12.5, 12.5], "range": [0.9, 0.8, 0.7], "range_without_RPBE": [0.6, 0.5, 0.4]}}, "backward": {"rev-vdW-DF2_zero_point_change_to_the_top_eV": -0.01, "rev-vdW-DF2_prefactor_over_the_top_at_300_°C_per_s": "2.5e+12", "log10_rate_constant_per_s": {"rev-vdW-DF2": [8.8, 9.5, 9.9], "r²SCAN+rVV10": [9.3, 9.9, 10.3], "optB88-vdW": [8.7, 9.3, 9.8], "RPBE": [8.1, 8.9, 9.4], "range": [1.2, 1.0, 0.9], "range_without_RPBE": [0.6, 0.6, 0.5]}}}, "in_rev-vdW-DF2": {"apart": {"RuCl*": "Ru to 2 Ru and 6 Si; Cl to 1 Si", "Ru*": "Ru to 2 Ru and 6 Si", "Cl*": "Cl to 1 Si"}, "along_the_path": {"before": {"eV_against_the_top_on_the_structures_mesh": -0.04, "parting_Ru1–Cl2_Å": 2.58, "bonded": "Ru to 2 Ru and 6 Si; Cl to 1 Si"}, "top": {"eV_against_the_top_on_the_structures_mesh": 0.0, "parting_Ru1–Cl2_Å": 2.9, "bonded": "Ru to 2 Ru and 6 Si; Cl to 1 Si"}, "after": {"eV_against_the_top_on_the_structures_mesh": -0.34, "parting_Ru1–Cl2_Å": 3.91, "bonded": "Ru to 2 Ru and 6 Si; Cl to 1 Si"}}, "at_the_top": {"bonds_to_the_slab_Å": {"Ru1–Si(l)": [2.31, 2.37, 2.43, 2.46, 2.49], "Ru1–Si(s)": [2.45], "Ru1–Ru(s)": [2.89, 3.02], "Cl2–Si(l)": [2.2]}, "bader_charge_e": -1.34, "bader_charges_e": {"Ru1": -0.67, "Cl2": -0.67}, "work_function_eV": {"the_layer_alone": 4.31, "with_it": 4.67}, "wavenumbers_cm-1": "47i 80 152 199 232 259", "structure_Å": "Ru1 0.00 0.00 2.28; Cl2 -1.04 -1.26 4.68; Si(s) -0.77 0.42 -0.01; Ru(s) 1.74 0.32 -0.01; Ru(s) 0.00 -1.98 -0.01; Si(l) -2.04 1.16 1.96; Si(l) 1.55 -1.67 1.90; Si(l) -1.36 -1.98 2.63; Si(l) -0.04 2.49 2.42; Si(l) 2.36 0.71 2.37"}}, "doubts": ["Some of these results are doubtful; see the notes after them."], "notes_on_the_results": {"doubts": ["In rev-vdW-DF2 1 of 5 starts of RuCl* didn't stay as they were. The lowest of those became Ru* + Cl*, 0.24 eV below the given state, which may be short-lived.", "Cl* moves an atom of the slab or the layer by 0.82 Å, so it doesn't simply lie on the face as that was cut.", "The top moves distant atoms of the slab or the layer by up to 1.14 Å, so its energy may include a change of the face itself."]}, "run_times": ["a search for a fragment's layers with the learned potential PET-MAD (84 atoms): 1,604 s on 16 vCPUs (AMD EPYC).", "anneals by molecular dynamics, and relaxations with a learned potential, and not DFT (78 atoms): 102 s on one shared H100.", "relaxations with a learned potential, and not DFT (78 atoms): 2 s on one shared H100.", "rev-vdW-DF2 relaxation of a slab in our DFT code, 5 runs (78 atoms): 53 to 102 s each on 16 vCPUs (AMD EPYC, Intel Xeon).", "rev-vdW-DF2 single point on a slab in our DFT code, with a search for lower electronic states, 4 runs (78 to 80 atoms): 32 to 235 s each on 16 vCPUs (AMD EPYC, Intel Xeon).", "a search for a fragment's poses with the learned potential PET-MAD (80 atoms): 312 s on 16 vCPUs (Intel Xeon).", "a search for a step's saddles with the learned potential PET-MAD (80 atoms): 1,807 s on 16 vCPUs (Intel Xeon).", "rev-vdW-DF2 search for a saddle and its ends in our DFT code, with the learned potential PET-MAD choosing the steps (80 atoms): 367 s on 16 vCPUs (AMD EPYC).", "r²SCAN+rVV10 single point on a slab in our DFT code, with a search for lower electronic states, 2 runs (78 to 80 atoms): 114 to 139 s each on 16 vCPUs (AMD EPYC).", "optB88-vdW single point on a slab in our DFT code, with a search for lower electronic states, 2 runs (78 to 80 atoms): 31 to 37 s each on 16 vCPUs (AMD EPYC).", "RPBE single point on a slab in our DFT code, with a search for lower electronic states, 2 runs (78 to 80 atoms): 26 to 31 s each on 16 vCPUs (AMD EPYC, Intel Xeon).", "rev-vdW-DF2 force constants of an adsorbate by finite differences in our DFT code (80 atoms): 126 s on 16 vCPUs (AMD EPYC)."]}